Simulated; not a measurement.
{"material": "amorphous SiO₂/largely crystalline HfO₂ with an oxide layer of 50% B and 50% P", "family": "dipole layers between amorphous silica and largely crystalline hafnia", "design": {"dopant": "P", "codopant": "B", "share": 50}, "added_cations_1e14_per_cm2": {"B": 3.63, "P": 3.63}, "method": "Learned potentials made this structure. NEP89 quenched the two films, and PET-MAD relaxed them, and then, with every mass set to 25 u, melted the middle of the stack at 5000 K, held it at 3200 K for 4.5 ps, cooled it to 1400 K in 9 ps and then to 100 K, and relaxed it. r²SCAN at 500 eV (PAW, Γ point, dipole correction) then relaxed it for up to 12 steps, towards 0.12 eV/Å. Atoms tagged 0 stayed where the potentials put them, and those tagged 2 moved as one body. The undoped stacks' and crystalline oxides' values were calculated beforehand in the DFT code, with the same PAW files. A threshold shift is the vacuum step of a blank, which is the same stack with a layer of HfO₂, less this stack's. In trials with P alone, no chain of bonds joined the silica to the hafnia in 3 of 16 cells. The shift of such a cell is that of two separate faces with the oxide between them, and not of a bonded gate stack.", "check_against_measurements": "This method missed its check: for six elements, differences between mean shifts were 0.32 V off, where 0.25 was allowed and predicting no change gives 0.44. That supports a large change's direction, and not its size. The other quantities are unchecked. No measured shift was compared for B. No measured shift was compared for P.", "limits": "There is no silicon channel, gate metal or fixed charge, and the layer was put at the interface by hand. The potentials have no explicit long-range electrostatics. PET-MAD's energies favour large dipoles more than r²SCAN's do, so it probably exaggerates differences between layers. The slab's free faces can set its gap. The melt's height is fixed by an assumed volume for each oxide, which the added thickness mostly repeats.", "note": "This is one small glass. Its step scatters from glass to glass by 0.6 to 1.2 V, depending on the layer, so only the mean of many is a prediction. A state's shares are as the DFT code divides it among the atoms, and another division would give other shares.", "zero_of_the_shifts": "The blank only adds HfO₂ to HfO₂, which should shift nothing, yet its vacuum step lies 0.26 ± 0.05 V from that of the stack with no layer, for an unknown cause. So the zero of these shifts is unsure by about that much, and those from the blank were mostly more negative than the measured ones.", "threshold_shift_of_all_cells_V": {"mean": -0.343, "standard_error": 0.113, "cells": 126, "mean_from_the_stack_with_no_layer": -0.078}, "r2SCAN": {"vacuum_step_hafnia_less_silica_eV": -1.556, "slab_gap_eV": 3.891, "highest_filled_state_shares": {"O": 0.94, "Si": 0.06, "Hf": 0.0, "B": 0.0, "P": 0.0}, "lowest_empty_state_shares": {"O": 0.4, "Si": 0.0, "Hf": 0.6, "B": 0.0, "P": 0.0}, "threshold_shift_V": -0.302, "largest_force_left_eV_per_angstrom": 0.105, "dopants": {"B": {"effective_coordination_number": 2.89, "oxygen_bond_angstrom": 1.37, "share_of_its_oxygens_on_Si": 0.33, "share_of_its_oxygens_on_Hf": 0.5}, "P": {"effective_coordination_number": 3.9, "oxygen_bond_angstrom": 1.535, "share_of_its_oxygens_on_Si": 0.07, "share_of_its_oxygens_on_Hf": 0.57}}, "Si_O_Si_bridges": 44, "oxygens_on_one_Si": 7, "O_O_bonds": 0}, "structure_from_the_learned_potentials": {"cell_angstrom": [10.5, 10.5, 30.0], "elements": "O O Si O Si O O O O O Si Si O O O O O O O Si O O Si O O O O O Si O O O O Si O Si O Si O O Si O O O Si O O O Si O Si Si Si Si Si O O O O O O O O O Si Si Si Si O Si O Si Hf O O O Hf Hf O O O O O O Hf Hf O O O O O O O O O O O O O O O Hf Hf O O Hf Hf O O Hf Hf O O O Hf O O Hf Hf Hf O Hf O O O O O Hf O O Hf Hf O Hf O O O O Hf Hf O O Hf Hf O B O O O O O O B O P B O O O O P O P O O B O P", "tags": "000100110111100000111011001101010000010101100100101111111100111110000000112212212121222121111221222222112111122221221122112121122211211112121112111111111111111111111111", "positions_angstrom": [[3.497, 2.172, 6.476], [4.709, 10.22, 8.803], [0.591, 2.062, 8.838], [7.452, 2.594, 9.473], [2.102, 1.363, 6.486], [1.678, 7.81, 5.378], [0.92, 1.82, 10.382], [4.829, 4.992, 12.75], [9.574, 1.588, 8.494], [8.777, 0.63, 10.711], [6.075, 3.392, 9.394], [0.523, 5.267, 11.741], [5.506, 3.82, 10.834], [1.025, 2.388, 5.821], [9.637, 4.157, 6.569], [4.038, 8.484, 6.03], [7.383, 0.137, 8.445], [5.687, 0.768, 6.636], [4.596, 8.787, 10.973], [3.618, 5.982, 12.281], [0.248, 5.864, 10.23], [10.448, 8.305, 9.111], [4.914, 0.026, 10.38], [7.137, 5.167, 11.928], [1.365, 6.654, 7.759], [8.922, 6.267, 8.19], [8.491, 7.078, 10.678], [2.333, 7.979, 10.037], [2.509, 8.99, 6.136], [8.435, 9.729, 12.954], [2.26, 10.498, 5.611], [3.596, 0.789, 10.917], [4.19, 7.248, 8.407], [8.236, 1.189, 9.313], [9.948, 6.637, 5.843], [6.011, 10.142, 7.777], [7.526, 5.428, 6.149], [3.888, 7.594, 9.959], [5.747, 3.474, 6.551], [5.924, 8.948, 13.406], [4.978, 2.168, 7.09], [9.765, 5.831, 12.591], [2.049, 5.594, 12.271], [4.911, 2.234, 8.734], [9.001, 5.64, 6.698], [7.79, 7.249, 13.319], [5.216, 6.1, 6.511], [1.629, 1.094, 8.035], [0.75, 2.13, 11.95], [0.963, 3.523, 8.198], [4.495, 8.799, 12.76], [9.631, 6.888, 9.528], [7.496, 8.738, 13.83], [3.486, 1.062, 12.509], [8.286, 6.322, 12.131], [4.126, 6.233, 10.745], [3.753, 7.404, 13.066], [2.112, 1.836, 12.767], [6.573, 4.87, 8.604], [2.074, 9.091, 7.689], [7.772, 8.961, 15.385], [6.252, 0.366, 11.036], [0.375, 3.688, 11.948], [3.564, 10.052, 13.167], [8.687, 0.658, 12.301], [6.244, 4.941, 6.997], [4.938, 7.596, 7.039], [1.471, 7.997, 8.684], [6.199, 8.6, 7.311], [1.042, 6.544, 6.16], [1.518, 5.007, 5.876], [0.704, 3.779, 6.596], [10.105, 9.106, 20.464], [4.585, 5.03, 20.992], [6.317, 6.458, 22.807], [9.817, 3.935, 22.617], [6.051, 3.447, 20.53], [8.066, 5.342, 23.099], [8.062, 9.222, 24.552], [8.009, 10.299, 20.967], [6.316, 3.933, 22.615], [8.153, 5.324, 20.774], [2.816, 6.457, 22.808], [2.132, 2.295, 19.725], [4.566, 5.343, 23.099], [1.065, 0.095, 23.084], [8.069, 6.783, 24.619], [10.021, 2.031, 19.597], [9.815, 1.214, 22.799], [8.57, 7.753, 20.607], [6.15, 1.669, 19.365], [6.487, 0.78, 15.098], [4.3, 8.298, 19.419], [4.564, 9.223, 24.556], [4.566, 6.782, 24.622], [1.013, 4.74, 20.984], [6.313, 9.186, 22.603], [4.564, 3.969, 24.568], [9.816, 6.46, 22.797], [4.564, 1.527, 24.613], [9.816, 9.189, 22.601], [6.317, 7.932, 24.189], [2.685, 9.103, 20.522], [4.567, 10.289, 20.861], [2.816, 9.183, 22.602], [6.634, 9.95, 16.708], [0.946, 1.182, 18.423], [7.981, 2.727, 20.731], [2.533, 10.224, 18.78], [1.065, 5.343, 23.098], [9.816, 7.93, 24.184], [1.067, 3.969, 24.569], [1.065, 1.526, 24.615], [4.322, 2.483, 20.89], [2.816, 7.932, 24.19], [2.815, 1.21, 22.797], [6.393, 7.019, 19.96], [3.861, 8.848, 17.592], [9.816, 2.676, 24.197], [6.315, 2.676, 24.195], [1.117, 10.396, 21.021], [3.253, 3.706, 16.648], [8.064, 3.969, 24.571], [7.043, 9.665, 18.716], [2.814, 3.933, 22.614], [0.232, 6.469, 17.732], [4.293, 3.46, 18.562], [4.564, 0.094, 23.083], [1.061, 6.782, 24.619], [6.315, 1.21, 22.801], [8.118, 1.068, 19.387], [2.892, 4.039, 20.455], [8.065, 1.527, 24.617], [4.055, 1.4, 19.104], [2.595, 1.942, 17.327], [4.781, 0.191, 17.533], [1.158, 7.908, 20.237], [1.064, 9.222, 24.555], [9.762, 3.758, 20.493], [8.065, 0.096, 23.084], [9.945, 10.183, 18.839], [2.377, 5.308, 18.663], [6.19, 9.06, 20.385], [2.816, 2.676, 24.193], [5.378, 8.404, 16.547], [9.02, 1.709, 16.494], [8.934, 5.318, 16.283], [10.151, 1.231, 12.708], [1.854, 5.152, 16.292], [9.68, 4.423, 18.589], [3.834, 3.164, 14.882], [2.398, 7.446, 17.229], [4.861, 2.782, 14.131], [4.968, 4.799, 16.839], [9.392, 5.568, 17.631], [5.862, 4.678, 11.842], [6.211, 3.13, 14.479], [8.526, 2.288, 15.28], [10.316, 1.747, 16.809], [4.717, 1.947, 13.072], [7.224, 1.953, 14.498], [6.441, 4.459, 18.794], [1.759, 6.094, 17.509], [8.06, 1.11, 17.284], [7.656, 1.742, 13.03], [5.358, 4.338, 18.027], [8.378, 6.518, 18.47], [7.841, 6.599, 19.939]]}, "structure_after_r2SCAN": {"cell_angstrom": [10.5, 10.5, 30.0], "elements": "O O Si O Si O O O O O Si Si O O O O O O O Si O O Si O O O O O Si O O O O Si O Si O Si O O Si O O O Si O O O Si O Si Si Si Si Si O O O O O O O O O Si Si Si Si O Si O Si Hf O O O Hf Hf O O O O O O Hf Hf O O O O O O O O O O O O O O O Hf Hf O O Hf Hf O O Hf Hf O O O Hf O O Hf Hf Hf O Hf O O O O O Hf O O Hf Hf O Hf O O O O Hf Hf O O Hf Hf O B O O O O O O B O P B O O O O P O P O O B O P", "tags": "000100110111100000111011001101010000010101100100101111111100111110000000112212212121222121111221222222112111122221221122112121122211211112121112111111111111111111111111", "positions_angstrom": [[3.497, 2.172, 6.476], [4.709, 10.22, 8.803], [0.591, 2.062, 8.838], [7.453, 2.596, 9.475], [2.102, 1.363, 6.486], [1.678, 7.81, 5.378], [0.849, 1.832, 10.396], [4.788, 5.003, 12.732], [9.574, 1.588, 8.494], [8.703, 0.611, 10.724], [6.076, 3.396, 9.395], [0.479, 5.306, 11.743], [5.529, 3.839, 10.838], [1.025, 2.388, 5.821], [9.637, 4.157, 6.569], [4.038, 8.484, 6.03], [7.383, 0.137, 8.445], [5.687, 0.768, 6.636], [4.554, 8.821, 10.969], [3.581, 5.992, 12.265], [0.217, 5.884, 10.229], [10.448, 8.305, 9.111], [4.863, 0.058, 10.378], [7.1, 5.246, 11.95], [1.365, 6.654, 7.759], [8.922, 6.267, 8.19], [8.466, 7.122, 10.67], [2.326, 7.984, 10.037], [2.509, 8.99, 6.136], [8.294, 9.874, 13.059], [2.26, 10.498, 5.611], [3.534, 0.821, 10.894], [4.19, 7.248, 8.407], [8.236, 1.189, 9.313], [9.948, 6.637, 5.843], [6.011, 10.142, 7.777], [7.526, 5.428, 6.149], [3.879, 7.61, 9.952], [5.747, 3.474, 6.551], [5.825, 8.968, 13.391], [4.978, 2.168, 7.09], [9.738, 5.898, 12.599], [2.016, 5.601, 12.25], [4.911, 2.234, 8.734], [9.001, 5.64, 6.698], [7.784, 7.355, 13.312], [5.216, 6.1, 6.511], [1.629, 1.094, 8.035], [0.61, 2.163, 11.955], [0.963, 3.523, 8.198], [4.408, 8.811, 12.738], [9.611, 6.906, 9.527], [7.381, 8.806, 13.864], [3.346, 1.07, 12.484], [8.257, 6.394, 12.138], [4.12, 6.259, 10.745], [3.68, 7.415, 13.05], [1.935, 1.753, 12.776], [6.573, 4.87, 8.604], [2.074, 9.091, 7.689], [7.536, 9.034, 15.439], [6.185, 0.413, 11.051], [0.315, 3.733, 11.936], [3.468, 10.06, 13.12], [8.5, 0.76, 12.304], [6.244, 4.941, 6.997], [4.938, 7.596, 7.039], [1.471, 7.997, 8.684], [6.199, 8.6, 7.311], [1.042, 6.544, 6.16], [1.518, 5.007, 5.876], [0.704, 3.779, 6.596], [9.738, 9.277, 20.368], [4.192, 5.212, 20.89], [5.931, 6.61, 22.712], [9.431, 4.087, 22.522], [5.681, 3.627, 20.424], [7.68, 5.495, 23.004], [7.676, 9.374, 24.458], [7.631, 10.459, 20.874], [5.931, 4.086, 22.52], [7.743, 5.49, 20.664], [2.43, 6.609, 22.714], [1.776, 2.461, 19.638], [4.18, 5.496, 23.004], [0.679, 0.247, 22.99], [7.684, 6.935, 24.524], [9.663, 2.22, 19.516], [9.43, 1.366, 22.704], [8.255, 7.884, 20.476], [5.789, 1.868, 19.238], [6.245, 0.86, 14.978], [3.926, 8.485, 19.307], [4.178, 9.375, 24.462], [4.18, 6.934, 24.527], [0.632, 4.907, 20.883], [5.927, 9.338, 22.508], [4.178, 4.121, 24.473], [9.43, 6.612, 22.702], [4.178, 1.679, 24.519], [9.43, 9.341, 22.506], [5.931, 8.084, 24.094], [2.316, 9.277, 20.42], [4.192, 10.468, 20.774], [2.43, 9.336, 22.508], [6.304, 10.073, 16.636], [0.6, 1.36, 18.353], [7.607, 2.899, 20.634], [2.178, 10.4, 18.674], [0.679, 5.495, 23.003], [9.43, 8.083, 24.089], [0.681, 4.121, 24.475], [0.68, 1.678, 24.521], [3.959, 2.669, 20.767], [2.43, 8.084, 24.095], [2.429, 1.362, 22.702], [6.026, 7.229, 19.886], [3.485, 9.017, 17.475], [9.43, 2.828, 24.102], [5.93, 2.828, 24.1], [0.752, 10.562, 20.921], [2.849, 3.931, 16.553], [7.679, 4.121, 24.476], [6.689, 9.841, 18.638], [2.428, 4.085, 22.519], [-0.197, 6.646, 17.584], [3.908, 3.653, 18.429], [4.178, 0.246, 22.988], [0.675, 6.934, 24.524], [5.93, 1.362, 22.706], [7.759, 1.251, 19.3], [2.511, 4.206, 20.35], [7.68, 1.679, 24.522], [3.704, 1.586, 18.96], [2.237, 2.145, 17.232], [4.438, 0.352, 17.414], [0.795, 8.093, 20.115], [0.678, 9.374, 24.461], [9.378, 3.942, 20.39], [7.68, 0.249, 22.989], [9.578, 10.364, 18.757], [1.919, 5.409, 18.477], [5.808, 9.255, 20.298], [2.43, 2.828, 24.098], [5.019, 8.562, 16.455], [8.695, 1.872, 16.428], [8.507, 5.462, 16.168], [9.939, 1.382, 12.725], [1.449, 5.378, 16.106], [9.271, 4.602, 18.481], [3.585, 3.354, 14.841], [1.988, 7.623, 17.165], [4.609, 2.917, 14.11], [4.493, 5.131, 16.797], [8.967, 5.732, 17.509], [5.846, 4.72, 11.84], [5.964, 3.242, 14.448], [8.25, 2.414, 15.192], [9.984, 1.934, 16.753], [4.488, 2.032, 13.085], [6.965, 2.058, 14.407], [6.023, 4.69, 18.704], [1.325, 6.269, 17.357], [7.715, 1.296, 17.206], [7.425, 1.869, 12.945], [4.935, 4.603, 17.94], [7.951, 6.677, 18.346], [7.46, 6.77, 19.828]]}, "run_times": ["melt and quench of 2 cells with the learned potential PET-MAD, 64 runs (168 atoms): 2,124 to 6,098 s each on 4 vCPUs (AMD EPYC, Intel Xeon).", "r²SCAN relaxation, 128 runs (168 atoms): 118 to 1,279 s each on 16 vCPUs (AMD EPYC, Intel Xeon).", "HSE06 single point, 4 runs (168 atoms): 417 to 1,063 s each on 16 vCPUs (AMD EPYC, Intel Xeon)."]}